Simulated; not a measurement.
{"formula": "LaCoHf2N4", "space_group": "Cmcm", "property": "magnetic ground state among collinear orders", "method": {"name": "r²SCAN", "program": "dft", "known_error": "On metals of V to Ni other than oxides and halides in our tests, it told rightly whether a magnet has a net moment or is an antiferromagnet in 82 of 96, made strong magnets' net moments 14% too large on average, and gave moments to 13 of 22 that have no magnetic order. Its competing phases and elements may have used any of our builds. Put on one zero, their energies agreed within 0.13 meV per atom in nine of ten, but about one magnetic run in fifty ended in another state."}, "notes": ["The moments are spins alone, and a site's is that within a sphere whose radius is about 0.4 of its atom's shortest bond.", "A label such as N2 counts that element's sites, in the structure's order.", "The values with spin–orbit coupling rest on a further run, with no atom moved and the spins started along c. All the others leave it out.", "Moments that are too large can reverse the polarisation's sign, as they do in iron.", "In our tests r²SCAN made most magnetic metals' net moments too large, a few by over half. A weak moment can be several times too large, and even a large one may not be real.", "r²SCAN puts the magnetic metals Cr, Fe and Co too low in energy beside many of their compounds, so this crystal's energy above the hull may be too high."], "caution": "Some of these results are doubtful; see the notes after them.", "structure": {"cell": {"a": 3.283, "b": 11.008, "c": 11.142}, "sites": [["La", "4c", 0, 0.1025, 0.25], ["Co", "4c", 0, 0.8395, 0.25], ["Hf", "8f", 0, 0.3658, 0.0535], ["N", "4a", 0, 0, 0], ["N", "4c", 0, 0.4361, 0.25], ["N", "8f", 0, 0.2631, 0.6079]], "relaxed_in": "r²SCAN", "starting_structure": "a calculated one from the Alexandria database"}, "values": {"magnetic_order": "ferromagnetic", "kind_of_order_is_decided_in_this_method": false, "net_moment_μB_per_formula_unit": 2.02, "magnetisation_T": 0.23, "site_moments_μB": {"Co": 1.69, "N2": 0.13, "N3": 0.06}, "spin_polarisation_at_fermi_level_percent": -80, "with_spin_orbit": {"sizes_of_spin_moments_μB": {"Co": 1.69}, "net_spin_moment_μB_per_formula_unit": 2.03}, "without_it_on_the_same_k_points": {"sizes_of_spin_moments_μB": {"Co": 1.7}, "net_spin_moment_μB_per_formula_unit": 2.03}, "list_of_orders": [{"order": "parallel spins", "energy_meV_per_magnetic_atom": 0}, {"order": "spins opposed in none of the Co–Co pairs at 3.28 Å, none at 5.74 Å and half at 6.13 Å", "energy_meV_per_magnetic_atom": 3.0}, {"order": "spins opposed in none of the Co–Co pairs at 3.28 Å, none at 5.74 Å and all at 6.13 Å", "energy_meV_per_magnetic_atom": 6.6}, {"order": "spins opposed in half of the Co–Co pairs at 3.28 Å, 1/4 at 5.74 Å and 1/4 at 6.13 Å", "energy_meV_per_magnetic_atom": 26}, {"order": "spins opposed in all of the Co–Co pairs at 3.28 Å, half at 5.74 Å and half at 6.13 Å", "energy_meV_per_magnetic_atom": 46}]}, "ground_state": {"method": "r²SCAN", "program": "dft", "energy_above_hull_meV_per_atom": 41}, "notes_on_the_results": {"notes": ["By their coarse meshes of k-points, the list's energies can be several meV off.", "The polarisation is averaged over about 0.1 eV, and is negative since it favours the minority spin.", "The magnetic order is undecided, since the lowest states are too close to rank with confidence. The values are for one of them.", "This is the lowest state found from 17 collinear starts. The list's distances and energies, per Co, are from rougher runs with fewer k-points, on the structure relaxed from parallel spins. The list leaves out further states, from +31 up.", "It isn't a half-metal: the majority spin has a gap of 0.16 eV, but the Fermi level lies 0.07 eV above it."]}}